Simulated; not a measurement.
{"material": "amorphous Si₄O₅N₂", "defect": "O in place of N", "method": "These results are calculated by density functional theory, in the hybrid HSE06 unless a key names another functional. The film is modelled by 6 periodic cells, with no surface, which were chosen from 32 for a low energy, a wide gap and few dangling bonds. First learned NEP potentials quenched them from the melt at about 4 K/ps and a chosen density, with springs against gas molecules, and the learned PET-MAD-S 1.6 annealed those. r²SCAN then aged each by keeping whichever of over 100 local disturbances lowered it, and r²SCAN+rVV10 relaxed it to zero stress. Plain r²SCAN then relaxed its atoms once more. Each site is a random N atom of a cell. The film only relaxes about the defect, and isn't melted or annealed with it, so an impurity that was there during growth may be bonded otherwise. Our plane-wave PAW DFT code relaxed each charge at fixed volume and spin, first in r²SCAN (500 eV) from distorted starts and from the neighbouring charges' structures, and then in HSE06 (450 eV) from the best of those, at the k-point (¼, ¼, ¼), with Γ too for the band edges. Spin–orbit coupling and zero-point motion are left out. Charged cells have Kumagai and Oba's correction, and vertical levels that of Gake et al., both in our own code, with the film's dielectric constants from perturbation theory in r²SCAN, at Γ in one to three of its cells.", "known_error": "In our tests, mostly on vacancies, H and main-group guests in oxides and nitrides, a site's thermodynamic level in HSE06 moved by 0.05 eV in VASP at the same structures (root mean square), by 0.2 in a cell four times as large, and by 0.2 with 60% more starts, which moved a mean of six sites by 0.1. Most hardly moved, and a few by 1 eV or more. Those starts moved HSE06's vertical levels by 0.4 eV, and formation energies in both HSE06 and r²SCAN by 0.2, apart from two sites in Si₃N₄. Where we compared them, HSE06's gaps of such cells lay from about 1.5 eV under measured ones (SiO₂ and AlN) to about 1 over (Nb₂O₅), so whether a level near an edge is in a real film's gap isn't settled.", "check_against_measurements": "We found no measured level of an identified defect in an amorphous nitride. In HSE06, eleven vertical levels in amorphous oxides were 0.9 eV from measured absorption, photoemission and detrapping energies (root mean square), which misses our bar of 0.6, though an absorption also has the attraction that these leave out. The error in a change was 1.2 eV, against 2.1 for predicting none. HSE06's thermodynamic levels in two silicate glasses failed against redox potentials in melts: under 80% of pairs were in order, and changes were worse than predicting none. A melt compensates each charge and these cells don't, and the errors follow the defect's charge, by about 1 eV for each unit.", "warnings": ["Some of these results are doubtful; see the notes after them."], "definitions": "A level is the Fermi level at which two relaxed charges are equal in energy, whatever barrier lies between them. A vertical level keeps the atoms of its first charge, and has no attraction between electron and hole. Each method's edges are its own highest filled and lowest empty levels of the same cell with nothing added. They can be tail states, and they and the film's own traps can lie on the miscoordinated atoms that a fast quench leaves. U is the level at which a charge gains an electron less that at which it loses one. It is given only at sites where every carrier is on or beside the defect, so its mean needn't be the difference of the mean levels. A carrier counts as spread if under about half of it lies in a sphere of 15 atoms' volume. So small a cell can't hold a shallow, hydrogen-like state. A state with no unpaired electron is spin-restricted. Each method has its own state of each charge, which is the lowest that it found, except that one with a spread carrier has to be 0.7 eV lower to count, and one with a carrier trapped elsewhere 0.5 eV. Charges that weren't tried can be lower, as the film itself can trap further carriers. A bond is any contact within 0.45 Å of the covalent radii's sum that no third atom bridges at over 80°. Formation energies have the Fermi level at the method's own valence edge, and exchange atoms with O₂ molecules and N₂ molecules. They leave out what the glass itself gained, where undoing the defect shows a gain. An atom's spin or share is that in its Voronoi cell.", "charges_tried": ["+1", "0", "−1"], "site": "1 of 6", "place_angstrom": [1.49, 9.8, 2.0], "bonds_of_the_N_that_was_there_in_r2scan": "Si at 1.72, Si at 1.76, Si at 1.79 Å", "the_host_cells_atoms_by_number_of_bonds_in_r2scan": {"N": {"3": 20}, "O": {"2": 50}, "Si": {"4": 40}}, "structure_before_relaxing_made_from_the_r2scan_host": {"lattice_angstrom": [[11.574, -0.04, 0.203], [-0.044, 11.236, -0.075], [0.204, -0.074, 11.599]], "positions_angstrom": {"N1": [2.67, 6.9, 1.96], "N2": [1.54, 3.91, 9.04], "N3": [3.67, 4.65, 10.01], "N4": [10.98, 0.37, 2.3], "N5": [0.62, 5.3, 3.11], "N6": [0.27, 7.25, 7.81], "N7": [1.15, 5.14, 0.28], "N8": [6.5, 8.74, 4.16], "N9": [10.29, 5.96, 1.54], "N10": [2.75, 3.07, 4.61], "N11": [1.92, 1.65, 2.44], "N12": [7.87, 10.14, 11.27], "N13": [1.7, 2.28, 6.72], "N14": [1.36, 7.11, 5.52], "N15": [8.42, 1.54, 7.54], "N16": [3.26, 4.47, 2.18], "N17": [11.43, 2.34, 4.51], "N18": [8.1, 7.32, 2.9], "N19": [2.43, 0.16, 0.03], "O20": [5.03, 6.6, 9.18], "O21": [5.14, 10.23, 11.0], "O22": [9.09, 9.21, 4.62], "O23": [10.49, 8.68, 2.41], "O24": [7.11, 7.86, 7.9], "O25": [2.79, 9.64, 9.6], "O26": [0.71, 4.52, 5.67], "O27": [4.56, 1.7, 6.12], "O28": [4.95, 10.43, 5.58], "O29": [8.1, 6.98, 5.73], "O30": [11.71, 1.29, 11.48], "O31": [6.52, 8.1, 10.41], "O32": [8.93, 1.25, 0.52], "O33": [4.67, 2.24, 2.72], "O34": [6.33, 2.94, 8.44], "O35": [5.36, 6.6, 2.75], "O36": [9.65, 4.29, 3.81], "O37": [0.66, 7.75, 0.39], "O38": [8.67, 1.97, 4.79], "O39": [6.57, 4.82, 10.17], "O40": [9.39, 6.57, 8.12], "O41": [7.19, 5.27, 7.56], "O42": [3.96, 11.08, 2.03], "O43": [6.07, 8.76, 1.37], "O44": [10.72, 8.95, 6.55], "O45": [6.19, 0.11, 3.42], "O46": [8.95, 7.99, 0.44], "O47": [11.11, 3.14, 2.02], "O48": [4.96, 9.07, 8.33], "O49": [9.83, 3.55, 6.44], "O50": [6.29, 0.99, 0.99], "O51": [2.81, 6.11, 7.8], "O52": [3.79, 3.86, 7.25], "O53": [8.78, 3.76, 8.95], "O54": [-0.03, 10.13, 4.14], "O55": [10.63, 6.48, 5.3], "O56": [3.46, 11.07, 7.55], "O57": [9.87, 8.58, 9.67], "O58": [10.29, 10.28, -0.01], "O59": [2.61, 8.63, 7.2], "O60": [1.62, 1.22, 9.22], "O61": [2.36, 2.65, 11.34], "O62": [7.38, 11.01, 5.55], "O63": [10.97, 2.32, 8.45], "O64": [6.02, 0.39, 7.92], "O65": [7.38, 1.24, 10.1], "O66": [10.99, 6.29, 10.4], "O67": [3.18, 8.76, 0.27], "O68": [9.99, 0.11, 6.04], "O69": [4.81, 6.0, 0.34], "Si70": [4.82, 0.29, 6.83], "Si71": [9.46, 7.47, 1.89], "Si72": [10.55, 7.19, 9.12], "Si73": [10.32, 9.93, 5.36], "Si74": [7.99, 6.66, 7.31], "Si75": [7.72, 0.6, 11.55], "Si76": [11.48, 6.28, 0.26], "Si77": [3.31, 2.71, 6.21], "Si78": [10.71, 4.64, 2.61], "Si79": [1.83, 5.39, 1.9], "Si80": [1.97, 8.3, 1.23], "Si81": [9.33, 9.21, 11.08], "Si82": [0.55, 5.83, 4.74], "Si83": [7.03, 1.47, 8.54], "Si84": [4.16, 6.0, 1.83], "Si85": [5.09, 5.49, 10.39], "Si86": [9.56, 2.81, 7.87], "Si87": [7.22, 4.23, 8.8], "Si88": [0.19, 1.89, 2.67], "Si89": [10.39, 0.54, 0.69], "Si90": [3.44, 9.58, 8.15], "Si91": [3.52, 10.02, 10.98], "Si92": [2.18, 4.1, 10.68], "Si93": [6.43, 7.84, 2.67], "Si94": [6.4, 9.29, 11.47], "Si95": [2.42, 0.09, 1.76], "Si96": [11.45, 9.98, 2.73], "Si97": [1.88, 7.21, 7.16], "Si98": [5.89, 7.92, 8.93], "Si99": [1.03, 2.44, 8.3], "Si100": [5.31, 0.81, 2.28], "Si101": [11.34, 7.48, 6.39], "Si102": [2.99, 4.64, 8.42], "Si103": [8.55, 0.85, 5.99], "Si104": [1.13, 3.0, 5.26], "Si105": [1.7, 1.26, 10.84], "Si106": [8.04, 8.01, 4.49], "Si107": [6.23, 10.35, 4.61], "Si108": [3.19, 2.88, 2.95], "Si109": [9.87, 3.07, 4.88], "O110": [1.49, 9.8, 2.0]}}, "gap_in_hse06_ev": 5.95, "gap_in_r2scan_ev": 4.99, "levels": [{"charges": "+1/0", "above_valence_edge_in_hse06_ev": 3.35, "below_conduction_edge_in_hse06_ev": 2.6, "above_valence_edge_in_r2scan_ev": 2.64, "notes_on_hse06": ["Here the spin changes on the atoms beside the O, and hardly on the O itself."]}, {"charges": "0/−1", "above_valence_edge_in_hse06_ev": 3.85, "below_conduction_edge_in_hse06_ev": 2.1, "above_valence_edge_in_r2scan_ev": 3.25, "notes_on_hse06": ["Here the spin changes on the atoms beside the O, and hardly on the O itself."]}], "vertical_levels": [{"from_charge": "+1", "to_charge": "0", "above_valence_edge_in_hse06_ev": 5.45, "below_conduction_edge_in_hse06_ev": 0.5}, {"from_charge": "0", "to_charge": "+1", "above_valence_edge_in_hse06_ev": 1.54, "below_conduction_edge_in_hse06_ev": 4.41}, {"from_charge": "0", "to_charge": "−1", "above_valence_edge_in_hse06_ev": 6.0, "below_conduction_edge_in_hse06_ev": -0.05, "notes_on_hse06": ["Here it lies within the conduction band."]}], "u_by_charge_in_hse06_ev": {"0": 0.5}, "states_in_hse06": [{"charge": "+1", "unpaired_electrons": 0, "lowest_of_the_charges_tried_at_fermi_levels": "below 3.35 eV", "formation_energy_in_hse06_ev": -4.04, "formation_energy_in_r2scan_ev": -3.38, "correction_included_in_hse06_ev": 0.35, "bonds_of_the_added_O": "Si at 1.74, Si at 1.83, Si at 1.93 Å", "unpaired_electrons_tried_in_either_method": [0], "starts": {"HSE06": 1, "r²SCAN": 8}, "largest_force_ev_per_angstrom": 0.012}, {"charge": "0", "unpaired_electrons": 1, "carriers": "on or beside the defect", "lowest_of_the_charges_tried_at_fermi_levels": "above 3.35 eV and below 3.85 eV", "formation_energy_in_hse06_ev": -0.7, "formation_energy_in_r2scan_ev": -0.74, "bonds_of_the_added_O": "Si at 1.61, Si at 1.62 Å", "atoms_with_most_spin": [{"atom": "Si95", "spin": 0.59, "from_the_added_atom_angstrom": 2.7, "bonds": "O at 1.64, N at 1.74, N at 1.75 Å"}], "unpaired_electrons_tried_in_either_method": [1], "starts": {"HSE06": 1, "r²SCAN": 12}, "largest_force_ev_per_angstrom": 0.016, "relaxed_positions_of_atoms_that_moved_over_0.15_angstrom": {"N4": [11.14, 0.34, 2.26], "N11": [1.98, 1.96, 2.41], "O23": [10.33, 8.71, 2.36], "O25": [2.79, 9.8, 9.65], "O33": [4.77, 2.38, 2.81], "O37": [0.61, 7.63, 0.15], "O42": [4.05, 11.31, 1.98], "O50": [6.37, 1.13, 1.0], "O59": [2.49, 8.67, 7.31], "O66": [10.85, 6.15, 10.36], "Si76": [11.39, 6.17, 0.2], "Si80": [1.86, 8.13, 1.07], "Si95": [2.5, 0.39, 1.87], "Si100": [5.41, 0.98, 2.3], "Si108": [3.27, 3.02, 3.02], "O110": [1.23, 9.28, 2.0]}}, {"charge": "−1", "unpaired_electrons": 0, "carriers": "on or beside the defect", "lowest_of_the_charges_tried_at_fermi_levels": "above 3.85 eV", "formation_energy_in_hse06_ev": 3.15, "formation_energy_in_r2scan_ev": 2.51, "correction_included_in_hse06_ev": 0.34, "bonds_of_the_added_O": "Si at 1.59, Si at 1.72 Å", "shortest_new_or_shortened_unbridged_contacts_between_the_films_cations": ["Si73–Si96 at 2.29 Å"], "unpaired_electrons_tried_in_either_method": [0, 2], "starts": {"HSE06": 1, "r²SCAN": 29}, "largest_force_ev_per_angstrom": 0.041, "relaxed_positions_of_atoms_that_moved_over_0.15_angstrom": {"N1": [2.71, 6.77, 1.82], "N6": [0.19, 7.42, 7.7], "N11": [1.93, 2.05, 2.38], "N14": [1.55, 7.08, 5.57], "N19": [2.19, 0.17, 0.19], "O21": [5.02, 10.18, 11.18], "O22": [9.17, 9.05, 4.89], "O23": [10.18, 9.01, 2.27], "O25": [2.82, 9.6, 9.81], "O30": [11.59, 1.39, 11.41], "O33": [4.75, 2.34, 2.87], "O34": [6.37, 2.84, 8.33], "O36": [9.69, 4.43, 3.87], "O37": [0.74, 7.69, 0.15], "O39": [6.55, 4.66, 10.14], "O42": [3.91, 11.36, 1.97], "O44": [11.38, 9.28, 6.1], "O47": [11.0, 3.24, 2.01], "O51": [2.71, 6.13, 8.0], "O54": [1.49, 10.78, 2.85], "O55": [10.79, 6.7, 5.18], "O58": [10.22, 10.37, -0.12], "O59": [2.6, 8.63, 7.39], "O67": [2.93, 9.03, 0.77], "O68": [10.06, 0.14, 5.73], "Si73": [10.49, 10.01, 4.95], "Si80": [1.79, 8.08, 1.36], "Si90": [3.44, 9.56, 8.34], "Si91": [3.38, 10.06, 11.25], "Si95": [2.37, 0.45, 1.91], "Si96": [11.52, 9.99, 2.9], "Si101": [11.55, 7.71, 6.22], "Si108": [3.25, 3.0, 3.02], "O110": [0.87, 8.59, 2.55]}}], "notes_on_the_results": {"warnings": ["HSE06 often shares a hole between two O in silica, as at five of our six sites of Al there, where spin resonance finds it on one.", "In Si₃N₄, in both HSE06 and r²SCAN, a longer search lowered a few sites of defects in place of N by 2 eV or more, as the network rebonded about them, so these formation energies are the least settled."]}}